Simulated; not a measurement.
{"fragment": "N(CH3)3", "formula": "C3H9N", "face": "Rh(111)", "about": "Part of a network of reactions for the thermal atomic layer deposition of Rh on itself. The slab was cut from the crystal at rev-vdW-DF2's lattice (a = 3.811 Å), and is 6.6 Å thick, with its lowest 50% of atoms held. In rev-vdW-DF2's tests of this slab with Cl, CO and an adatom, a finer k-mesh than the energies' moved an energy of adsorption by up to 0.01 eV (0.6%), a wider cell (where the site was the same) by 0.04 eV (2.1%), and more held layers by 0.06 eV (3.0%), where the percentages are of those energies' mean size. The clean slab has no moment in rev-vdW-DF2, but r²SCAN+rVV10 has a magnetic state that is 3 meV an atom lower, which isn't used.", "method": "Plane-wave PAW DFT. rev-vdW-DF2 made the structures and vibrations, from starts that learned potentials proposed, and r²SCAN+rVV10, optB88-vdW and RPBE are single points on those structures. optB88-vdW is close kin to rev-vdW-DF2, so their agreement shows little, and RPBE has no dispersion, so it binds large fragments too weakly. A star marks what is adsorbed. Each fragment is alone in its cell on a clean face, where a film that grows is crowded and rough. Energies are electronic, with no zero-point energy unless they say so. The slab is Rh64, with its lowest 32 atoms held, in a cell of 1.01 nm² by 22.5 Å, with a dipole correction. Its k-mesh is 2×2 shifted for structures and 3×3 shifted for energies, which are extrapolated from a Gaussian smearing of 0.2 eV. Each energy had a search for lower electronic states. rev-vdW-DF2's also tested for a magnet, and the other methods have spin only where it found one. Free molecules and solids were relaxed in rev-vdW-DF2 too, in cells and meshes of their own, and each method has one cutoff for them and the slab. Atoms count as bonded within 1.22 times the sum of their covalent radii plus 0.1 Å, and hollows of different stacking aren't told apart. Wavenumbers are with the slab held still, so by the reduced mass the stretch of a bond to one of its atoms is too low, by up to about half where that atom is much the lighter.", "search": "The learned potential PET-MAD relaxed 112 starts, which were made by docking it at random sites. It then tried 64 changes to the lowest. Another learned potential relaxed 144 more starts. DFT relaxed 2 of the proposed structures.", "known_errors": ["Against 9 binding energies of H, O and small molecules on Ru, Rh and Ir, derived from measurements, the mean absolute error was 0.33 eV (29% of the mean size) in rev-vdW-DF2, 0.49 (43%) in r²SCAN+rVV10, 0.33 (29%) in optB88-vdW and 0.29 (25%) in RPBE. In rev-vdW-DF2, all of them were too strong. RPBE's error is mostly that of NH₃ and two alkanes, which it binds too weakly or not at all. In rev-vdW-DF2, 7 differences between them of over 0.2 eV (0.61 on average) were 25% off, and 100% had the right sign. So rev-vdW-DF2 missed our pass mark (0.2 eV and 25%, with differences under 50% off and 85% right in sign). Trends between faces are barely tested. No measured case had a halogen, a precursor or a large ligand, or was on Mo or a compound.", "A random 75 early fragments were searched again, about three times as hard and from another seed. In rev-vdW-DF2 that found a state over 0.1 eV lower (3% of a mean formation energy) in 6 of them, by at most 0.8 eV. The larger ones among them had had about 50 to 65 starts on PET-MAD, where later ones have 112."], "adsorption_energy_eV": {"reaction": "N(CH3)3(g) → N(CH3)3*", "rev-vdW-DF2": -1.33, "r²SCAN+rVV10": -1.6, "optB88-vdW": -1.4, "RPBE": -0.1, "range": "1.50 eV, 135% of their mean size (0.27 eV without RPBE)", "signs": "agree"}, "formation_energy_eV": {"reaction": "3 CH4(g) + NH3(g) → N(CH3)3* + 3 H2(g)", "rev-vdW-DF2": 1.29, "r²SCAN+rVV10": 1.36, "optB88-vdW": 1.21, "RPBE": 3.06, "range": "1.85 eV, 107% of their mean size (0.15 eV without RPBE)", "signs": "agree"}, "desorption": {"about": "Whole, by detailed balance with an ideal gas, assuming that every collision sticks with no barrier, on 15 sites a nm². It may react sooner. The adsorbate's atoms vibrate harmonically on a rigid slab, with imaginary modes and those under 50 cm⁻¹ raised to that, which understates the entropy of what is loosely bound.", "°C": [200, 300, 400], "rev-vdW-DF2_zero_point_change_on_adsorbing_eV": 0.05, "free_energy_of_adsorption_at_10_Pa_eV": {"rev-vdW-DF2": [-0.04, 0.22, 0.47], "r²SCAN+rVV10": [-0.31, -0.05, 0.2], "optB88-vdW": [-0.11, 0.14, 0.4]}, "log10_rate_constant_per_s": {"rev-vdW-DF2": [3.6, 5.9, 7.5], "r²SCAN+rVV10": [0.7, 3.5, 5.4], "optB88-vdW": [2.8, 5.3, 6.9], "range": [2.9, 2.4, 2.1]}, "unbound_at_this_structure_or_too_weakly_bound_for_a_rate_in": ["RPBE"]}, "in_rev-vdW-DF2": {"bonded": "N to 1 Rh", "bonds_to_the_slab_Å": {"N5–Rh(s)": [2.23]}, "own_bonds_Å": {"C1–N5": 1.48, "N5–C6": 1.48, "N5–C10": 1.48}, "bader_charge_e": 0.15, "bader_charges_e": {"C1": 0.28, "N5": -0.9, "C6": 0.28, "C10": 0.28}, "work_function_eV": {"clean": 5.43, "with_it": 4.21}, "d_band_centre_of_the_bonded_atoms_when_clean_eV": -1.77, "largest_move_of_a_slab_atom_Å": 0.17, "wavenumbers_cm-1": "53 70 75 179 226 228 294 342 342 420 421 488 805 967 967 1020 1072 1073 1178 1213 1214 1373 1373 1401 1402 1406 1409 1430 1431 1434 2876 2878 2884 2958 2958 2961 2986 2986 2987", "structure_Å": "C1 0.00 0.00 2.92; H2 -0.89 0.54 2.56; H3 0.00 -0.02 4.03; H4 0.90 0.52 2.56; N5 -0.02 -1.39 2.40; C6 1.17 -2.10 2.92; H7 1.17 -3.14 2.56; H8 1.15 -2.09 4.03; H9 2.09 -1.60 2.57; C10 -1.23 -2.06 2.92; H11 -2.13 -1.54 2.56; H12 -1.21 -2.05 4.03; H13 -1.25 -3.11 2.57; Rh(s) -0.01 -1.39 0.17"}, "run_times": ["a search for a fragment's poses with the learned potential PET-MAD (77 atoms): 593 s on 16 vCPUs (Intel Xeon).", "relaxations with a learned potential, and not DFT (77 atoms): 20 s on one shared H100.", "rev-vdW-DF2 relaxation of a slab, 3 runs (64 to 77 atoms): 27 to 192 s each on 16 vCPUs (AMD EPYC).", "rev-vdW-DF2 single point on a slab, with a search for lower electronic states, 3 runs (64 to 77 atoms): 21 to 1,046 s each on 16 vCPUs (AMD EPYC, Intel Xeon).", "r²SCAN+rVV10 single point on a slab, with a search for lower electronic states, 2 runs (64 to 77 atoms): 103 to 1,255 s each on 16 vCPUs (AMD EPYC, Intel Xeon).", "optB88-vdW single point on a slab, with a search for lower electronic states, 2 runs (64 to 77 atoms): 43 to 45 s each on 16 vCPUs (AMD EPYC).", "RPBE single point on a slab, with a search for lower electronic states, 2 runs (64 to 77 atoms): 26 to 140 s each on 16 vCPUs (AMD EPYC, Intel Xeon).", "rev-vdW-DF2 force constants of an adsorbate by finite differences in the DFT code, 3 runs (77 atoms): 319 to 1,712 s each on 16 vCPUs (AMD EPYC, Intel Xeon)."]}